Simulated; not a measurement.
{"formula": "LiCrAs2O7", "space_group": "C2", "property": "lattice thermal conductivity", "of": {"temperature_K": 300}, "method": {"name": "the phonons' Boltzmann equation by relaxation times, with three-phonon and isotope scattering but none by spins, and wave-like tunnelling between branches, on forces from r²SCAN+U", "program": "The DFT code and phono3py 4.13, with our own scripts for the force constants", "known_error": "In our tests near 300 K, some in PBEsol, crystals that were too anharmonic for this method or had imaginary modes came out at 0.3 to 4 times the measured value."}, "notes": ["The crystal is taken as perfectly ordered, and any mixing of its elements on one kind of site, as in a solid solution, would usually lower the conductivity, and greatly if their masses differ widely.", "The forces are those of the antiferromagnetic state that was calculated, at 0 K. Heat that the spins carry is left out, and so is their scattering of phonons. That scattering would lower the lattice's part, above all where the spins are disordered. In our test at 300 K, MnF₂, MnO and MnTe, and NiO and Fe₂O₃ with a U, came out at 0.7 to 1.4 times their measured conductivities, but Cr₂O₃ at 3.4 times.", "An element's sites are numbered in the order in which the structure lists them.", "Wavevectors q are in the reciprocal axes of the conventional cell.", "The remaining notes are on the crystal's structure and ground state.", "In our tests on oxides, the gap in r²SCAN with a U missed measured ones by 0.5 eV on average, and was about as often too wide as too narrow.", "r²SCAN+U can choose the wrong magnetic order, or give one to a crystal that really has none."], "caution": "Some of these results are doubtful; see the notes after them.", "values": {"conductivity_W_per_m_K": null}, "structure": {"cell": {"a": 6.655, "b": 8.227, "c": 4.714, "beta": 103.89}, "sites": [["Li", "2a", 0, 0, 0], ["Cr", "2a", 0, 0.6269, 0], ["As", "4c", 0.2151, 0.2843, 0.4077], ["O", "2b", 0, 0.1974, 0.5], ["O", "4c", 0.1079, 0.806, 0.2727], ["O", "4c", 0.1645, 0.4677, 0.2654], ["O", "4c", 0.2491, 0.6411, 0.8302]], "relaxed_in": "r²SCAN+U (U = 1 eV on Cr)", "starting_structure": "a calculated one from the Open Quantum Materials Database"}, "ground_state": {"method": "r²SCAN+U", "program": "dft", "energy_above_hull_meV_per_atom": 0, "magnetic_order": "antiferromagnetic"}, "notes_on_the_results": {"notes": ["The conductivity isn't settled, since the fitted force constants give imaginary phonons, among them a long sound wave of 22i cm⁻¹ at q = (0, 1/6, 0) (in the Brillouin zone of C2), with 42% of its kinetic energy on O (15% on O3 and 12% on O2), 25% on As and 23% on Li, so the crystal may be unstable at 0 K in this method, though the error from the fit or the k-points can be as large in a soft mode.", "With the imaginary modes simply left out, phono3py gives 2.4 W/(m K) at 300 K, as a mean over directions, with principal values from 1.9 to 3.0. That is by relaxation times and tunnelling, and without four-phonon scattering. It may be far off, and counts as no value. In our test in DFT, five real crystals with modes of up to 110i cm⁻¹ came out at 0.3 to 1.9 times their measured conductivities.", "Its harmonic spectrum, by frozen waves, leaves it unsettled whether any mode is imaginary. The lowest came out at 12i cm⁻¹ at Γ."]}, "run_times": {"this_property": ["Drawing of randomly displaced supercells: 3 s on 4 vCPUs (AMD EPYC).", "r²SCAN+U single point, 74 runs (spin-polarised): from 10 s (88 atoms, 4 k-points) to 77 s (110 atoms, 2×2×2 k-mesh) on 16 vCPUs, summing to 37 min.", "PBEsol+U single point (22 atoms, 45 k-points, spin-polarised): 31 s on 4 vCPUs (Intel Xeon).", "PBEsol+U single point (22 atoms, 144 k-points, spin-polarised): 7 s on 16 vCPUs (AMD EPYC).", "PBEsol+U relaxation (22 atoms, 45 k-points, spin-polarised, 7 steps): 23 s on 16 vCPUs (Intel Xeon).", "PBEsol+U single point with band energies, 3 runs (22 atoms, 144 k-points, spin-polarised): from 12 s (bands at 30 k-points) to 33 s (bands at 76 k-points) on 16 vCPUs, summing to 62 s.", "PBEsol+U DFPT permittivity and Born charges with their ground state (22 atoms, 75 k-points, further k-points of its own for the field's response, spin-polarised): 21 s on 16 vCPUs (AMD EPYC).", "phono3py, harmonic phonons, after a fit of force constants to given forces (11 atoms, 770 q-points): 1.9 min on 16 vCPUs (AMD EPYC).", "phono3py, phonon Boltzmann transport by relaxation times with three-phonon scattering, after a fit of force constants to given forces (11 atoms, 770 q-points): 4.6 min on 16 vCPUs (AMD EPYC).", "Together these used 12 vCPU-hours."]}}